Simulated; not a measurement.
{"material": "Ni(001) on SrMoO₄(001) (scheelite structure)", "family": "metal films on oxides and halides", "design": {"metal": "Ni(001)", "substrate": "SrMoO4(001)"}, "interface": "Ni(001) on SrMoO₄(001) (scheelite structure)", "metal_structure": "fcc", "model": "A clean film on a clean face, at 0 K. It is strained to a common cell with at least six of its atoms to a layer, and never to a smaller one or a multiple of that, even where the two lattices match, so it usually meets the face at many different sites. The work of adhesion is the work to part them, or twice the metal's surface energy if that is less. The contact angle follows from it by the Young–Dupré equation.", "method": "r²SCAN+rVV10 with PAW at 450 eV, in the DFT code. The learned potential PET-MAD searched for the face's reconstruction and the film's placing, and DFT relaxed the lowest that it found, with the ceramic's lower half held and the film's outer layers rigid. There is no dipole correction. Each material's crystal and surface energy, and an insulator's band edges, were calculated once beforehand, and aren't among this design's timed runs.", "check_against_measurements": {"summary": "The work of adhesion was compared with published wetting, mostly read at second hand (Harding 1970, Ogino 1973, Li 1992, Gladkikh 2015, and others). Nearly all is of liquid drops, whose works were divided by 0.78, the median ratio of the liquids' measured tensions to the calculated surface energies. On 46 pairs, changes were 0.73 J/m² off, against 0.84 for predicting none, but changes of substrate alone were no better than predicting none, and Fe, Co and Ni on silica came out about 1 J/m² too low. So the least change is supported only for a change of metal. A single contact angle, fitted to all pairs, does better, at 0.60. Pairs that reacted in the laboratory were left out, though some are allowed here, such as Ti on MgO. The angle was not scored, and the height and the barrier are unchecked. Three pairs that were found later, on Y₂O₃ and BaTiO₃, were missed by 0.4 to 0.6 J/m², and leave those figures nearly as they are. Only 16 of the listed crystals were compared, so the rest are unchecked, as are films of Sb, Bi and compounds.", "properties": {"work of adhesion": {"bar": "missed, with an error in a change of 0.73 J/m² where at most 0.45 was allowed, and 73% of signs right where 80% were needed", "least_change_taken_as_resolved": "0.8 J/m²"}}, "failed": {"a work of adhesion's change between two substrates": "an error in a change of 0.68 J/m², against a bar of 0.45 and 0.60 for predicting no change"}}, "known_limit": "The work to part is the strained film's, while the metal's surface energy is the unstrained one. The contact angle, the cap on the work of adhesion and any interface energy therefore mix the two, and may be biased where the strain changes the film's area by over 5%, as it does in this cell. The size of that bias wasn't calculated.", "warnings": ["A barrier below about 1 eV may be no barrier at all, since r²SCAN's Fermi level stops near its own conduction edge, which lies up to 0.8 eV below HSE06's.", "The pair was screened for reactions by a potential with no spin, which can miss this metal's.", "There is no Hubbard U, and no spin unless the metal is a magnet, so electrons that pass to the oxide's cations are poorly described."], "work_of_adhesion_J_per_m2": 1.22, "work_to_part_J_per_m2": 1.22, "work_to_part_before_sides_relax_J_per_m2": 1.86, "work_to_part_by_PET_MAD_J_per_m2": 0.91, "given_back_as_sides_relax_J_per_m2": {"film": 0.13, "ceramic": 0.52}, "contact_angle_degrees": 126, "metal_surface_energy_J_per_m2": 2.91, "ceramic_surface_energy_mean_of_both_faces_J_per_m2": 0.67, "first_layer_above_highest_ceramic_atom_angstrom": 1.58, "first_layer_to_nearest_ceramic_atom": {"Ni–O": {"least_angstrom": 1.88, "mean_angstrom": 2.34, "film_atoms": 9, "film_atoms_near_the_least": 6, "near_means_within_angstrom": 0.35}, "Ni–Sr": {"least_angstrom": 2.98, "mean_angstrom": 3.5, "film_atoms": 9, "film_atoms_near_the_least": 3, "near_means_within_angstrom": 0.35}, "Ni–Mo": {"least_angstrom": 2.53, "mean_angstrom": 3.28, "film_atoms": 9, "film_atoms_near_the_least": 2, "near_means_within_angstrom": 0.35}}, "in_the_top_angstrom_of_a_cell_of_the_bare_face": "2 O, 1 Sr and 1 Mo", "area_angstrom2": 58.0, "film_principal_strains": [0.0356, 0.0356], "angle_as_laid_between_film_shortest_in_plane_bond_and_face_shortest_repeat_degrees": 45.0, "k_mesh": [4, 4, 1], "electron_barrier_with_HSE06_edges_eV": 0.97, "ceramic_HSE06_gap_on_its_mesh_eV": 5.23, "barrier_range_over_the_middle_atoms_eV": 0.47, "barrier_definition": "The bulk's HSE06 conduction edge, lined up on the electrostatic potential at the slab's middle atoms, less the slab's r²SCAN+rVV10 Fermi level. The range is the span of those atoms' line-ups. That span is between single sites of a thin, relaxed slab, and isn't the mean's error. In 173 test designs the innermost atoms alone moved the mean by at most about 0.25 eV.", "bulk_HSE06_and_r2SCAN_edges_seconds_on_16_CPUs": 236, "crystals": ["SrMoO₄ is indexed in I41/a, with a = 5.385 Å, c = 11.894 Å, as DFT relaxed it. It started from the Crystallography Open Database's entry 4001303, which PET-MAD relaxed first."], "structure_relaxed_by_PET_MAD": {"cell_angstrom": [[5.385, 5.385, 0.0], [-5.385, 5.385, 0.0], [0.0, 0.0, 28.571]], "elements": ["O", "O", "O", "O", "Sr", "Sr", "Mo", "Mo", "O", "O", "O", "O", "O", "O", "O", "O", "Sr", "Sr", "Mo", "Mo", "O", "O", "O", "O", "O", "O", "O", "O", "Sr", "Sr", "Mo", "Mo", "O", "O", "O", "O", "O", "O", "O", "O", "Sr", "Sr", "Mo", "Mo", "O", "O", "O", "O", "Ni", "Ni", "Ni", "Ni", "Ni", "Ni", "Ni", "Ni", "Ni", "Ni", "Ni", "Ni", "Ni", "Ni", "Ni", "Ni", "Ni", "Ni", "Ni", "Ni", "Ni", "Ni", "Ni", "Ni", "Ni", "Ni", "Ni", "Ni", "Ni", "Ni", "Ni", "Ni", "Ni", "Ni", "Ni", "Ni"], "positions_angstrom": [[0.824, 3.875, 5.501], [0.824, 9.26, 5.501], [-0.823, 6.898, 5.5], [-0.823, 1.513, 5.5], [2.694, 5.385, 6.461], [-2.69, 5.385, 6.461], [0.002, 2.693, 6.497], [0.002, 8.078, 6.497], [-1.293, 8.924, 7.417], [-1.293, 3.539, 7.417], [1.297, 1.846, 7.415], [1.297, 7.231, 7.415], [-1.266, 6.171, 8.418], [4.119, 6.171, 8.418], [1.269, 4.599, 8.419], [-4.116, 4.599, 8.419], [-2.692, 8.077, 9.389], [-2.692, 2.692, 9.389], [-5.384, 5.384, 9.388], [0.001, 5.384, 9.388], [-0.756, 9.497, 10.367], [-0.756, 4.112, 10.367], [0.756, 1.272, 10.367], [0.756, 6.657, 10.367], [-1.922, 6.687, 11.429], [3.442, 6.704, 11.457], [1.942, 4.078, 11.454], [-3.465, 4.088, 11.412], [0.008, 2.684, 12.38], [0.009, 8.084, 12.386], [-2.694, 5.382, 12.34], [2.69, 5.391, 12.379], [-3.962, 6.124, 13.333], [1.414, 6.125, 13.367], [3.981, 4.682, 13.37], [-1.432, 4.619, 13.33], [1.455, 3.41, 14.622], [1.425, 8.767, 14.68], [-1.299, 7.445, 14.606], [-1.368, 2.021, 14.822], [-5.348, 5.396, 15.309], [-0.057, 5.307, 15.256], [-2.62, 8.093, 15.597], [-2.744, 2.664, 15.745], [-3.37, 6.568, 16.269], [1.762, 6.538, 16.457], [3.53, 4.193, 16.478], [-1.957, 4.172, 16.577], [-1.001, 12.445, 18.224], [0.713, 10.649, 18.261], [-2.863, 14.224, 18.083], [-2.82, 10.676, 17.853], [-0.983, 8.836, 17.989], [-4.671, 12.45, 17.97], [0.718, 14.225, 18.18], [2.494, 12.472, 17.972], [-1.046, 15.98, 18.078], [-1.062, 14.241, 19.757], [0.782, 12.455, 19.757], [2.556, 10.666, 19.732], [-2.87, 12.411, 19.686], [-1.104, 10.62, 19.716], [0.731, 8.804, 19.696], [-4.623, 10.662, 19.672], [-2.822, 8.861, 19.662], [-1.044, 7.049, 19.636], [-1.05, 12.438, 21.338], [0.745, 10.643, 21.338], [-2.845, 14.232, 21.338], [-2.845, 10.643, 21.338], [-1.05, 8.848, 21.338], [-4.64, 12.438, 21.338], [0.745, 14.232, 21.338], [2.54, 12.438, 21.338], [-1.05, 16.027, 21.338], [-1.05, 14.232, 23.071], [0.745, 12.438, 23.071], [2.54, 10.643, 23.071], [-2.845, 12.438, 23.071], [-1.05, 10.643, 23.071], [0.745, 8.848, 23.071], [-4.64, 10.643, 23.071], [-2.845, 8.848, 23.071], [-1.05, 7.053, 23.071]]}, "structure_relaxed_by_DFT": {"cell_angstrom": [[5.385, 5.385, 0.0], [-5.385, 5.385, 0.0], [0.0, 0.0, 28.571]], "elements": ["O", "O", "O", "O", "Sr", "Sr", "Mo", "Mo", "O", "O", "O", "O", "O", "O", "O", "O", "Sr", "Sr", "Mo", "Mo", "O", "O", "O", "O", "O", "O", "O", "O", "Sr", "Sr", "Mo", "Mo", "O", "O", "O", "O", "O", "O", "O", "O", "Sr", "Sr", "Mo", "Mo", "O", "O", "O", "O", "Ni", "Ni", "Ni", "Ni", "Ni", "Ni", "Ni", "Ni", "Ni", "Ni", "Ni", "Ni", "Ni", "Ni", "Ni", "Ni", "Ni", "Ni", "Ni", "Ni", "Ni", "Ni", "Ni", "Ni", "Ni", "Ni", "Ni", "Ni", "Ni", "Ni", "Ni", "Ni", "Ni", "Ni", "Ni", "Ni"], "positions_angstrom": [[0.824, 3.875, 5.501], [0.824, 9.26, 5.501], [-0.823, 6.898, 5.5], [-0.823, 1.513, 5.5], [2.694, 5.385, 6.461], [-2.69, 5.385, 6.461], [0.002, 2.693, 6.497], [0.002, 8.078, 6.497], [-1.293, 8.924, 7.417], [-1.293, 3.539, 7.417], [1.297, 1.846, 7.415], [1.297, 7.231, 7.415], [-1.266, 6.171, 8.418], [4.119, 6.171, 8.418], [1.269, 4.599, 8.419], [-4.116, 4.599, 8.419], [-2.692, 8.077, 9.389], [-2.692, 2.692, 9.389], [-5.384, 5.384, 9.388], [0.001, 5.384, 9.388], [-0.756, 9.497, 10.367], [-0.756, 4.112, 10.367], [0.756, 1.272, 10.367], [0.756, 6.657, 10.367], [-1.921, 6.68, 11.383], [3.444, 6.687, 11.401], [1.931, 4.077, 11.404], [-3.469, 4.099, 11.364], [-0.009, 2.68, 12.418], [0.011, 8.092, 12.411], [-2.699, 5.386, 12.31], [2.683, 5.385, 12.339], [-3.967, 6.12, 13.301], [1.407, 6.12, 13.316], [3.967, 4.68, 13.331], [-1.443, 4.621, 13.295], [1.405, 3.415, 14.551], [1.378, 8.768, 14.591], [-1.328, 7.414, 14.502], [-1.378, 2.001, 14.695], [-5.366, 5.401, 15.299], [-0.062, 5.326, 15.236], [-2.646, 8.08, 15.493], [-2.75, 2.666, 15.622], [-3.372, 6.572, 16.199], [1.771, 6.533, 16.334], [3.52, 4.173, 16.354], [-1.98, 4.156, 16.431], [-0.998, 12.439, 18.152], [0.733, 10.635, 18.196], [-2.853, 14.228, 18.021], [-2.82, 10.673, 17.776], [-0.973, 8.811, 17.917], [-4.664, 12.479, 17.909], [0.742, 14.243, 18.116], [2.517, 12.459, 17.942], [-1.026, 16.017, 18.049], [-1.042, 14.244, 19.687], [0.785, 12.459, 19.691], [2.568, 10.665, 19.685], [-2.846, 12.421, 19.641], [-1.088, 10.622, 19.651], [0.752, 8.815, 19.668], [-4.605, 10.667, 19.622], [-2.82, 8.869, 19.618], [-1.043, 7.056, 19.631], [-1.038, 12.443, 21.338], [0.757, 10.648, 21.338], [-2.833, 14.237, 21.338], [-2.833, 10.648, 21.338], [-1.038, 8.853, 21.338], [-4.628, 12.443, 21.338], [0.757, 14.237, 21.338], [2.552, 12.443, 21.338], [-1.038, 16.032, 21.338], [-1.038, 14.238, 23.072], [0.757, 12.443, 23.072], [2.552, 10.648, 23.072], [-2.833, 12.443, 23.072], [-1.038, 10.648, 23.072], [0.757, 8.853, 23.072], [-4.628, 10.648, 23.072], [-2.833, 8.853, 23.072], [-1.038, 7.058, 23.072]]}, "run_times": ["search of a film's placings with PET-MAD (84 atoms): 131 s on 16 vCPUs (AMD EPYC).", "r²SCAN+rVV10 relaxation of a slab, 5 runs (36 to 84 atoms): 63 to 2,048 s each on 16 vCPUs (AMD EPYC, Intel Xeon).", "r²SCAN+rVV10 levels of a slab (84 atoms): 466 s on 16 vCPUs (Intel Xeon)."]}